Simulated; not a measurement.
{"formula": "Ag3SbO4", "space_group": "P4_122", "property": "lattice thermal conductivity", "of": {"temperature_K": 300}, "method": {"name": "harmonic phonons by finite displacements in r²SCAN", "program": "Our DFT code for the forces and phonopy 4.13 for the interpolation, with our own scripts for the force constants and sums", "known_error": "In our tests of r²SCAN, 11 of 136 crystals with a measured structure had an imaginary mode, and in 7 crystals whose lowest mode was at 20i to 73i cm⁻¹, VASP's lay within 9 cm⁻¹ of it."}, "notes": ["The values leave out spin–orbit coupling.", "The remaining notes are on the crystal's structure and ground state.", "r²SCAN puts Cu's and Ag's filled d levels too high, so such a compound's gap is typically 0.8 to 1.5 eV too narrow, and can close."], "caution": "Some of these results are doubtful; see the notes after them.", "structure": {"cell": {"a": 7.15, "c": 8.735}, "sites": [["Ag", "4a", 0, 0.1804, 0], ["Ag", "4a", 0, 0.7374, 0], ["Ag", "4b", 0.5, 0.7992, 0], ["Sb", "4b", 0.5, 0.2791, 0], ["O", "8d", 0.0866, 0.3047, 0.7337], ["O", "8d", 0.3042, 0.4842, 0.9799]], "relaxed_in": "r²SCAN", "starting_structure": "a calculated one from the Materials Project"}, "values": {"conductivity_W_per_m_K": null}, "ground_state": {"method": "r²SCAN", "program": "our DFT code", "energy_above_hull_meV_per_atom": 6, "magnetic_order": "none"}, "notes_on_the_results": {"notes": ["No conductivity was calculated, since the Boltzmann equation needs every phonon to be real.", "With so small a gap the electrons are smeared by 0.15 eV, as a metal's are, which can put some of them across it.", "There are imaginary modes at 5 of the 6 wavevectors that were calculated. The lowest calculated mode is 23i cm⁻¹ at Γ. It has 91% of its kinetic energy on Ag, and moves the atoms mostly perpendicular to c. Ag moves furthest. So the crystal would probably distort at 0 K, unless zero-point motion prevents it. Heat can make such a structure stable, which harmonic phonons can't show."]}, "run_times": {"this_property": ["Our DFT code, r²SCAN single point, 230 runs: from 34 s (32 atoms, 128 k-points) to 10 min (64 atoms, 128 k-points) on 16 vCPUs (AMD EPYC), summing to 19 h.", "phonopy, phonon spectrum and thermal properties from given force constants (32 atoms): 2 s on 4 vCPUs (AMD EPYC).", "phonopy, phonon density of states from given force constants (32 atoms): 2 s on 4 vCPUs (AMD EPYC).", "Together these used 296 vCPU-hours."]}}